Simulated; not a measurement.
{"formula": "C15H8ClNO2", "space_group": "P-1", "property": "electric field gradients and quadrupole couplings", "method": {"name": "r²SCAN+rVV10", "program": "dft", "known_error": "In our tests on 74 crystals, 83 quadrupole couplings of various elements lay typically 10% from the measured ones, and within 25% four times in five, though small ones can be far off."}, "notes": ["The gradients are for atoms at rest. Vzz is the tensor's principal value of largest size. A coupling is the size of eQVzz/h, for the isotope's tabulated quadrupole moment Q (Stone, IAEA, INDC(NDS)-0833, 2021). A site's number counts its element's sites in the structure's order.", "Our tests had no ²H, and no ¹⁴N in a molecule. Where water or a CH₃, NH₃ or NH₄ group turns, a measured coupling is an average, and can be far smaller.", "The remaining notes are on the crystal's structure and ground state.", "In a crystal of molecules, the gap in r²SCAN+rVV10 was typically 35 to 45% narrower than by G₀W₀ in our tests."], "caution": "Some of these results are doubtful; see the notes after them.", "structure": {"cell": {"a": 7.392, "b": 7.659, "c": 9.672, "alpha": 83.7, "beta": 84.61, "gamma": 87.49}, "sites": [["C", "2i", -0.0034, 0.48, 0.308], ["C", "2i", 0.0271, 0.4055, 0.8139], ["C", "2i", 0.028, 0.9903, 0.2884], ["C", "2i", 0.1185, 0.7583, 0.9679], ["C", "2i", 0.1176, 0.0737, 0.1689], ["C", "2i", 0.1298, 0.6399, 0.095], ["C", "2i", 0.1357, 0.8936, 0.3823], ["C", "2i", 0.1669, 0.4126, 0.3363], ["C", "2i", 0.2026, 0.3369, 0.8459], ["C", "2i", 0.2106, 0.2304, 0.9664], ["C", "2i", 0.3016, 0.5699, 0.1259], ["C", "2i", 0.3062, 0.0621, 0.1453], ["C", "2i", 0.3208, 0.456, 0.2446], ["C", "2i", 0.3241, 0.8864, 0.3565], ["C", "2i", 0.4163, 0.972, 0.2377], ["H", "2i", 0.1182, -0.0003, 0.6922], ["H", "2i", 0.0731, 0.8248, 0.477], ["H", "2i", 0.1222, 0.5554, 0.6215], ["H", "2i", 0.1825, 0.3234, 0.43], ["H", "2i", 0.3244, 0.3709, 0.7793], ["H", "2i", 0.417, 0.608, 0.0532], ["H", "2i", 0.4534, 0.3983, 0.2654], ["H", "2i", 0.4374, 0.0286, 0.7804], ["O", "2i", 0.2453, 0.8083, 0.8837], ["O", "2i", 0.3621, 0.1567, 0.0209], ["N", "2i", 0.0593, 0.1828, 0.0551], ["Cl", "2i", 0.451, 0.7651, 0.4781]], "relaxed_in": "r²SCAN+rVV10", "starting_structure": "a measured one from the Crystallography Open Database"}, "values": {"sites": {"C1": {"Vzz_1e21_V_per_m2": 2.42, "asymmetry": 0.3}, "C2": {"Vzz_1e21_V_per_m2": 3.01, "asymmetry": 0.19}, "C3": {"Vzz_1e21_V_per_m2": 2.4, "asymmetry": 0.41}, "C4": {"Vzz_1e21_V_per_m2": -3.08, "asymmetry": 0.54}, "C5": {"Vzz_1e21_V_per_m2": -2.58, "asymmetry": 0.57}, "C6": {"Vzz_1e21_V_per_m2": 1.53, "asymmetry": 0.74}, "C7": {"Vzz_1e21_V_per_m2": 2.06, "asymmetry": 0.25}, "C8": {"Vzz_1e21_V_per_m2": 3.25, "asymmetry": 0.16}, "C9": {"Vzz_1e21_V_per_m2": 0.41, "asymmetry": 0.9}, "C10": {"Vzz_1e21_V_per_m2": 2.84, "asymmetry": 0.86}, "C11": {"Vzz_1e21_V_per_m2": 3.39, "asymmetry": 0.18}, "C12": {"Vzz_1e21_V_per_m2": -3.51, "asymmetry": 0.75}, "C13": {"Vzz_1e21_V_per_m2": 2.63, "asymmetry": 0.15}, "C14": {"Vzz_1e21_V_per_m2": -3.32, "asymmetry": 0.8}, "C15": {"Vzz_1e21_V_per_m2": 1.94, "asymmetry": 0.5}, "H1": {"Vzz_1e21_V_per_m2": 2.91, "asymmetry": 0.05, "isotope": "2H", "quadrupole_coupling_size_MHz": 0.201, "highest_NQR_line_MHz": 0.153}, "H2": {"Vzz_1e21_V_per_m2": 2.93, "asymmetry": 0.08, "isotope": "2H", "quadrupole_coupling_size_MHz": 0.202, "highest_NQR_line_MHz": 0.156}, "H3": {"Vzz_1e21_V_per_m2": 2.84, "asymmetry": 0.08, "isotope": "2H", "quadrupole_coupling_size_MHz": 0.197, "highest_NQR_line_MHz": 0.152}, "H4": {"Vzz_1e21_V_per_m2": 2.86, "asymmetry": 0.06, "isotope": "2H", "quadrupole_coupling_size_MHz": 0.198, "highest_NQR_line_MHz": 0.151}, "H5": {"Vzz_1e21_V_per_m2": 2.94, "asymmetry": 0.1, "isotope": "2H", "quadrupole_coupling_size_MHz": 0.203, "highest_NQR_line_MHz": 0.157}, "H6": {"Vzz_1e21_V_per_m2": 2.85, "asymmetry": 0.04, "isotope": "2H", "quadrupole_coupling_size_MHz": 0.197, "highest_NQR_line_MHz": 0.149}, "H7": {"Vzz_1e21_V_per_m2": 2.86, "asymmetry": 0.07, "isotope": "2H", "quadrupole_coupling_size_MHz": 0.198, "highest_NQR_line_MHz": 0.152}, "H8": {"Vzz_1e21_V_per_m2": 2.87, "asymmetry": 0.06, "isotope": "2H", "quadrupole_coupling_size_MHz": 0.198, "highest_NQR_line_MHz": 0.152}, "O1": {"Vzz_1e21_V_per_m2": -14.7, "asymmetry": 0.28, "isotope": "17O", "quadrupole_coupling_size_MHz": 9.07, "highest_NQR_line_MHz": 2.68}, "O2": {"Vzz_1e21_V_per_m2": 15.8, "asymmetry": 0.52, "isotope": "17O", "quadrupole_coupling_size_MHz": 9.76, "highest_NQR_line_MHz": 2.79}, "N": {"Vzz_1e21_V_per_m2": -6.08, "asymmetry": 0.21, "isotope": "14N", "quadrupole_coupling_size_MHz": 3.0, "highest_NQR_line_MHz": 2.41}, "Cl": {"Vzz_1e21_V_per_m2": 35.0, "asymmetry": 0.09, "Vzz_axis": "towards a neighbouring C", "isotope": "35Cl", "quadrupole_coupling_size_MHz": 69.1, "highest_NQR_line_MHz": 34.6}}}, "ground_state": {"method": "r²SCAN+rVV10", "program": "dft", "energy_above_hull_meV_per_atom": 280, "magnetic_order": "none"}, "notes_on_the_results": {"notes": ["By Löwdin's projections, Cl's p orbital along the axis of Vzz holds 1.27 electrons, and the two across it 1.94 each on average. These counts move charge from anions to cations, so they compare only between sites with like neighbours, and to about 0.03 electron. In our tests such counts followed large changes of a gradient, but not always those of about 10%.", "Where the asymmetry is near 1, Vzz's sign and axis say little.", "The remaining notes are on the crystal's structure and ground state.", "Its volume ends 7% smaller than in the measured structure from which it began. The calculation leaves out thermal and zero-point expansion."]}, "run_times": {"this_property": ["r²SCAN+rVV10 single point with electric field gradients (54 atoms, 75 k-points): 23 s on 16 vCPUs (AMD EPYC).", "r²SCAN+rVV10 single point (54 atoms, 75 k-points): 35 s on 16 vCPUs (AMD EPYC).", "Together these used 15 vCPU-minutes."]}}